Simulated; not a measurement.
{"formula": "GaGe2Si", "space_group": "I-42d", "property": "relaxed structure and formation energy", "method": {"name": "r²SCAN", "program": "dft", "known_error": "On alloys and other crystals with few anions or none in our tests, it missed measured formation enthalpies by 0.05 eV per atom and volumes by 1.5% on average. Its competing phases and elements may have used any of our builds. Put on one zero, their energies agreed within 0.13 meV per atom in nine of ten, but about one magnetic run in fifty ended in another state."}, "notes": ["A learned potential took the relaxation's first steps, and DFT finished it. No distortion of lower symmetry was looked for, except any that an order of spins or orbitals brings, so the crystal may be unstable against one.", "The hull is built from a list of measured and predicted phases of these elements, in the same method. Most of those were relaxed by a learned potential and then loosely by DFT, which in a few left the potential's cell as it was.", "The states at the Fermi level are averaged over about 0.1 eV.", "Our list of phases has no other structure of this formula, so none was compared."], "values": {"formation_energy_eV_per_atom": 0.103, "energy_above_hull_meV_per_atom": 103, "cohesive_energy_eV_per_atom": 3.71, "band_gap_eV": 0.0, "states_at_fermi_level_per_eV_per_atom": 0.5, "unenhanced_sommerfeld_coefficient_mJ_per_K2_per_mol_of_atoms": 1.19, "density_g_per_cm3": 4.54, "volume_Å3_per_atom": 22.24, "magnetic_order": "none", "dimensions_of_bonding": 3, "is_polar": false, "nearest_neighbours_Å": {"Ge–Si": 2.4, "Ga–Ge": 2.47}, "neighbours": {"Ga": "4 Ge at 2.47 Å [tetrahedron]", "Ge": "2 Si at 2.40 Å and 2 Ga at 2.47 Å", "Si": "4 Ge at 2.40 Å [tetrahedron]"}, "shortest_distances_of_other_pairs_Å": {"Ge–Ge": 3.92, "Ga–Ga": 3.97, "Ga–Si": 3.97, "Si–Si": 3.97}, "lowest_mixture_of_other_formulas": [{"formula": "Ge", "share_of_atoms": 0.5}, {"formula": "Ga", "share_of_atoms": 0.25}, {"formula": "Si", "share_of_atoms": 0.25}], "energy_above_that_mixture_meV_per_atom": 103}, "structure": {"cell": {"a": 5.647, "c": 11.159}, "sites": [["Ga", "4a", 0, 0, 0], ["Ge", "8d", 0.2598, 0.25, 0.125], ["Si", "4b", 0, 0, 0.5]], "relaxed_in": "r²SCAN", "before_relaxation": {"source": "a calculated one from the Alexandria database", "space_group": "I-42d", "cell": {"a": 5.747, "c": 11.151}, "sites": [["Ga", "4a", 0, 0, 0], ["Ge", "8d", 0.2619, 0.25, 0.125], ["Si", "4b", 0, 0, 0.5]]}}, "notes_on_the_results": {"notes": ["The formation energy is relative to α-Ga, diamond Ge and diamond Si.", "No lower state came from starting with parallel or opposed spins. The first, coarse run had moments, which died in the relaxation."]}, "run_times": {"relaxation_and_ground_state": ["The learned potential PET-MAD, first guess at the structure, which DFT may not use (8 atoms): 12 s on 4 vCPUs (AMD EPYC).", "r²SCAN single point, 8 runs (8 atoms): from 7 s (200 k-points, light settings) to 18 s (200 k-points, spin-polarised, light settings) on 4 vCPUs (AMD EPYC), summing to 88 s.", "r²SCAN single point, 3 runs (16 atoms, spin-polarised, light settings): from 5 s (100 k-points) to 14 s (108 k-points) on 16 vCPUs (AMD EPYC), summing to 27 s.", "r²SCAN relaxation, 2 runs (8 atoms): 9 s (200 k-points, spin-polarised, 4 steps) and 11 s (600 k-points, 5 steps) on 16 vCPUs (AMD EPYC).", "r²SCAN single point with band energies (8 atoms, 245 k-points, bands at 114 k-points): 18 s on 4 vCPUs (AMD EPYC).", "Together these used 20 vCPU-minutes."]}}